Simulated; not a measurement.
{"formula": "YNbC2", "space_group": "R-3m", "property": "relaxed structure and formation energy", "method": {"name": "r²SCAN", "program": "dft", "known_error": "On alloys and other crystals with few anions or none in our tests, it missed measured formation enthalpies by 0.05 eV per atom and volumes by 1.5% on average. Its competing phases and elements may have used any of our builds. Put on one zero, their energies agreed within 0.13 meV per atom in nine of ten, but about one magnetic run in fifty ended in another state."}, "notes": ["A learned potential took the relaxation's first steps, and DFT finished it. No distortion of lower symmetry was looked for, except any that an order of spins or orbitals brings, so the crystal may be unstable against one.", "The hull is built from a list of measured and predicted phases of these elements, in the same method. Most of those were relaxed by a learned potential and then loosely by DFT, which in a few left the potential's cell as it was.", "In our tests the cohesive energies of 22 transition metals missed by 0.4 eV per atom on average, and a compound carries its elements' errors in proportion.", "The states at the Fermi level are averaged over about 0.1 eV.", "The formation energy is relative to hcp Y (ferromagnetic in r²SCAN, unlike the real metal; the moments lower that metal by about 40 meV per Y atom), bcc Nb and graphite.", "Our list of phases has no other structure of this formula, so none was compared."], "values": {"formation_energy_eV_per_atom": -0.558, "energy_above_hull_meV_per_atom": 19, "cohesive_energy_eV_per_atom": 7.0, "band_gap_eV": 0.0, "states_at_fermi_level_per_eV_per_atom": 0.15, "unenhanced_sommerfeld_coefficient_mJ_per_K2_per_mol_of_atoms": 0.36, "density_g_per_cm3": 6.45, "volume_Å3_per_atom": 13.25, "magnetic_order": "none", "dimensions_of_bonding": 3, "is_polar": false, "nearest_neighbours_Å": {"Nb–C": 2.27, "Y–C": 2.48}, "neighbours": {"Y": "6 C at 2.48 Å, 6 Y at 3.31 Å and 6 Nb at 3.39 Å [YC₆ octahedron, angles 84 to 96°]", "Nb": "6 C at 2.27 Å, 6 Nb at 3.31 Å and 6 Y at 3.39 Å [NbC₆ octahedron, angles 86 to 94°]", "C": "3 Nb at 2.27 Å and 3 Y at 2.48 Å"}, "lowest_mixture_of_other_formulas": [{"formula": "Y3C4", "space_group": "P4/mnc", "share_of_atoms": 0.454, "formation_energy_eV_per_atom": -0.475, "structure_is_from": "the Materials Project"}, {"formula": "Nb6C5", "space_group": "P3_112", "share_of_atoms": 0.407, "formation_energy_eV_per_atom": -0.702, "structure_is_by_analogy": true}, {"formula": "Y2NbC2", "space_group": "C2/c", "share_of_atoms": 0.139, "formation_energy_eV_per_atom": -0.541, "structure_is_by_analogy": true}], "energy_above_that_mixture_meV_per_atom": 19}, "structure": {"cell": {"a": 3.308, "c": 16.778}, "sites": [["Y", "3a", 0, 0, 0], ["Nb", "3b", 0, 0, 0.5], ["C", "6c", 0, 0, 0.2394]], "relaxed_in": "r²SCAN", "before_relaxation": {"source": "a calculated one from the Alexandria database", "space_group": "R-3m", "cell": {"a": 3.32, "c": 16.811}, "sites": [["Y", "3a", 0, 0, 0], ["Nb", "3b", 0, 0, 0.5], ["C", "6c", 0, 0, 0.2397]]}}, "notes_on_the_results": {"notes": ["Through its 6 C, Y shares edges with 6 Y and 6 Nb, and corners with 6 Nb. Through its 6 C, Nb shares edges with 6 Y and 6 Nb, and corners with 6 Y.", "No lower state came from starting with parallel spins.", "Its electrons could fill whole bands, but these overlap the next by at least 1.01 eV."]}, "run_times": {"relaxation_and_ground_state": ["The learned potential PET-MAD, first guess at the structure, which DFT may not use (4 atoms): 15 s on 4 vCPUs (AMD EPYC).", "r²SCAN single point, 4 runs (4 atoms): from 5 s (784 k-points, light settings) to 8 s (784 k-points, spin-polarised, light settings) on 4 vCPUs (AMD EPYC), summing to 26 s.", "r²SCAN relaxation (4 atoms, 864 k-points, 6 steps): 13 s on 4 vCPUs (AMD EPYC).", "r²SCAN relaxation (4 atoms, 4,000 k-points, 4 steps): 10 s on 16 vCPUs (AMD EPYC).", "r²SCAN single point with band energies (4 atoms, 864 k-points, bands at 396 k-points): 8 s on 4 vCPUs (AMD EPYC).", "Together these used 6.8 vCPU-minutes."]}}